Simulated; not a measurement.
{"formula": "V23C6", "space_group": "Fm-3m", "property": "shifts of the vibrations at Γ with pressure", "method": {"name": "harmonic modes at Γ, from force constants by displacements in r²SCAN, in cells with 2% less and more volume, with the shape and atoms relaxed, in the same magnetic order", "program": "The DFT code, with our own scripts for the modes and their slopes", "known_error": "In our only test on a metal, Sb, the slope was nearly twice the measured one, while in 14 insulators without moments, half of 62 measured slopes, all under 10 cm⁻¹ per GPa, were met within 0.4."}, "notes": ["A Grüneisen parameter is −d ln ν/d ln V, and a slope is that times the frequency over the bulk modulus, both at zero pressure and 0 K.", "In our tests, two codes' Grüneisen parameters differed by up to 0.15 for lines above 170 cm⁻¹, and mostly by up to 0.4 for those from 90 to 150, and none under 90 was compared. For a line near 90 cm⁻¹ that pressure softens fast, they were −5.9 and −4.4.", "In our tests on 20 non-magnetic metals in r²SCAN, 1.5 times the k-points along each axis changed the highest line's Grüneisen parameter by 3% or less in 18, and by 10 and 14% in the other two.", "The k-points can move a metal's low modes far: in our tests a denser mesh raised one by half in one metal, and made a large imaginary one real in another."], "caution": "Some of these results are doubtful; see the notes after them.", "structure": {"cell": {"a": 10.955}, "sites": [["V", "4a", 0, 0, 0], ["V", "8c", 0.25, 0.25, 0.25], ["V", "32f", 0.3852, 0.3852, 0.3852], ["V", "48h", 0, 0.172, 0.172], ["C", "24e", 0.274, 0, 0]], "relaxed_in": "r²SCAN", "starting_structure": "a guess, made by putting other elements into another crystal's structure, and relaxing or resizing it with learned potentials"}, "values": {"highest_mode_slope_cm-1_per_GPa": 4.4, "highest_mode_gruneisen_parameter": 1.77, "least_gruneisen_parameter_of_modes_from_50_cm-1": null, "modes": [{"frequency_cm-1": 130, "symmetry": "T1u", "allowed_in": "infrared", "gruneisen_parameter": 0.4, "slope_cm-1_per_GPa": 0.2, "kinetic_energy_and_motion": "V 96%"}, {"frequency_cm-1": 135, "symmetry": "A2u", "allowed_in": "neither Raman nor infrared", "gruneisen_parameter": null, "slope_cm-1_per_GPa": null, "kinetic_energy_and_motion": "V 100%"}, {"frequency_cm-1": 159, "symmetry": "T2u", "allowed_in": "neither Raman nor infrared", "gruneisen_parameter": 1.0, "slope_cm-1_per_GPa": 0.6, "kinetic_energy_and_motion": "V 100%"}, {"frequency_cm-1": 172, "symmetry": "T2g", "allowed_in": "Raman", "gruneisen_parameter": 1.31, "slope_cm-1_per_GPa": 0.9, "kinetic_energy_and_motion": "V 100%"}, {"frequency_cm-1": 183, "symmetry": "Eu", "allowed_in": "neither Raman nor infrared", "gruneisen_parameter": 0.72, "slope_cm-1_per_GPa": 0.6, "kinetic_energy_and_motion": "V 100%"}, {"frequency_cm-1": 193, "symmetry": "Eg", "allowed_in": "Raman", "gruneisen_parameter": 0.83, "slope_cm-1_per_GPa": 0.7, "kinetic_energy_and_motion": "V 87%"}, {"frequency_cm-1": 195, "symmetry": "T1g", "allowed_in": "neither Raman nor infrared", "gruneisen_parameter": 0.71, "slope_cm-1_per_GPa": 0.6, "kinetic_energy_and_motion": "V 96%"}, {"frequency_cm-1": 198, "symmetry": "T1u", "allowed_in": "infrared", "gruneisen_parameter": 1.38, "slope_cm-1_per_GPa": 1.1, "kinetic_energy_and_motion": "V 99%"}, {"frequency_cm-1": 209, "symmetry": "T2g", "allowed_in": "Raman", "gruneisen_parameter": 1.37, "slope_cm-1_per_GPa": 1.2, "kinetic_energy_and_motion": "V 99%"}, {"frequency_cm-1": 220, "symmetry": "T1u", "allowed_in": "infrared", "gruneisen_parameter": 1.06, "slope_cm-1_per_GPa": 1.0, "kinetic_energy_and_motion": "V 97%"}, {"frequency_cm-1": 222, "symmetry": "T1g", "allowed_in": "neither Raman nor infrared", "gruneisen_parameter": 1.54, "slope_cm-1_per_GPa": 1.4, "kinetic_energy_and_motion": "V 97%"}, {"frequency_cm-1": 264, "symmetry": "Eu", "allowed_in": "neither Raman nor infrared", "gruneisen_parameter": 1.63, "slope_cm-1_per_GPa": 1.8, "kinetic_energy_and_motion": "V 100%"}, {"frequency_cm-1": 264, "symmetry": "A1g", "allowed_in": "Raman", "gruneisen_parameter": null, "slope_cm-1_per_GPa": null, "kinetic_energy_and_motion": "V 94%"}, {"frequency_cm-1": 265, "symmetry": "T2u", "allowed_in": "neither Raman nor infrared", "gruneisen_parameter": 1.91, "slope_cm-1_per_GPa": 2.1, "kinetic_energy_and_motion": "V 99%"}, {"frequency_cm-1": 268, "symmetry": "T2g", "allowed_in": "Raman", "gruneisen_parameter": 1.75, "slope_cm-1_per_GPa": 1.9, "kinetic_energy_and_motion": "V 100%"}, {"frequency_cm-1": 278, "symmetry": "A2g", "allowed_in": "neither Raman nor infrared", "gruneisen_parameter": 2.12, "slope_cm-1_per_GPa": 2.5, "kinetic_energy_and_motion": "V 100%"}, {"frequency_cm-1": 280, "symmetry": "A2u", "allowed_in": "neither Raman nor infrared", "gruneisen_parameter": 2.1, "slope_cm-1_per_GPa": 2.5, "kinetic_energy_and_motion": "V 100%"}, {"frequency_cm-1": 283, "symmetry": "Eg", "allowed_in": "Raman", "gruneisen_parameter": 1.41, "slope_cm-1_per_GPa": 1.7, "kinetic_energy_and_motion": "V 92%"}, {"frequency_cm-1": 300, "symmetry": "T2u", "allowed_in": "neither Raman nor infrared", "gruneisen_parameter": 1.53, "slope_cm-1_per_GPa": 1.9, "kinetic_energy_and_motion": "V 92%"}, {"frequency_cm-1": 303, "symmetry": "T2g", "allowed_in": "Raman", "gruneisen_parameter": 1.23, "slope_cm-1_per_GPa": 1.6, "kinetic_energy_and_motion": "V 99%"}, {"frequency_cm-1": 303, "symmetry": "T1u", "allowed_in": "infrared", "gruneisen_parameter": 1.39, "slope_cm-1_per_GPa": 1.8, "kinetic_energy_and_motion": "V 92%"}, {"frequency_cm-1": 305, "symmetry": "T1u", "allowed_in": "infrared", "gruneisen_parameter": 1.46, "slope_cm-1_per_GPa": 1.9, "kinetic_energy_and_motion": "V 100%"}, {"frequency_cm-1": 306, "symmetry": "T1g", "allowed_in": "neither Raman nor infrared", "gruneisen_parameter": 1.26, "slope_cm-1_per_GPa": 1.6, "kinetic_energy_and_motion": "V 93%"}, {"frequency_cm-1": 315, "symmetry": "T2g", "allowed_in": "Raman", "gruneisen_parameter": 1.56, "slope_cm-1_per_GPa": 2.0, "kinetic_energy_and_motion": "V 98%"}, {"frequency_cm-1": 328, "symmetry": "T1u", "allowed_in": "infrared", "gruneisen_parameter": 1.71, "slope_cm-1_per_GPa": 2.3, "kinetic_energy_and_motion": "V 98%"}, {"frequency_cm-1": 352, "symmetry": "A1g", "allowed_in": "Raman", "gruneisen_parameter": 1.44, "slope_cm-1_per_GPa": 2.1, "kinetic_energy_and_motion": "V 98%"}, {"frequency_cm-1": 372, "symmetry": "Eg", "allowed_in": "Raman", "gruneisen_parameter": 1.75, "slope_cm-1_per_GPa": 2.7, "kinetic_energy_and_motion": "V 100%"}, {"frequency_cm-1": 486, "symmetry": "A1g", "allowed_in": "Raman", "gruneisen_parameter": 1.98, "slope_cm-1_per_GPa": 4.0, "kinetic_energy_and_motion": "C 92%; stretches V–C"}, {"frequency_cm-1": 506, "symmetry": "T1u", "allowed_in": "infrared", "gruneisen_parameter": 2.02, "slope_cm-1_per_GPa": 4.3, "kinetic_energy_and_motion": "C 88%; stretches V–C"}, {"frequency_cm-1": 536, "symmetry": "Eg", "allowed_in": "Raman", "gruneisen_parameter": 2.03, "slope_cm-1_per_GPa": 4.5, "kinetic_energy_and_motion": "C 79%, V 21%; stretches V–C"}, {"frequency_cm-1": 571, "symmetry": "T2g", "allowed_in": "Raman", "gruneisen_parameter": 1.79, "slope_cm-1_per_GPa": 4.3, "kinetic_energy_and_motion": "C 96%; stretches V–C"}, {"frequency_cm-1": 586, "symmetry": "T1u", "allowed_in": "infrared", "gruneisen_parameter": 1.8, "slope_cm-1_per_GPa": 4.4, "kinetic_energy_and_motion": "C 89%; stretches V–C"}, {"frequency_cm-1": 588, "symmetry": "T1g", "allowed_in": "neither Raman nor infrared", "gruneisen_parameter": 1.79, "slope_cm-1_per_GPa": 4.4, "kinetic_energy_and_motion": "C 87%; stretches V–C"}, {"frequency_cm-1": 593, "symmetry": "T2u", "allowed_in": "neither Raman nor infrared", "gruneisen_parameter": 1.77, "slope_cm-1_per_GPa": 4.4, "kinetic_energy_and_motion": "C 91%; stretches V–C"}], "bulk_modulus_GPa": 240}, "ground_state": {"method": "r²SCAN", "program": "dft", "energy_above_hull_meV_per_atom": 17, "magnetic_order": "antiferromagnetic", "kind_of_order_is_decided_in_this_method": false}, "notes_on_the_results": {"notes": ["The moments nearly vanish within this range of volume, which may be part of what moves the lines.", "The lines at 135 and 264 cm⁻¹ move too unevenly on the two sides to have a single slope. Squeezing and stretching give Grüneisen parameters of 1.43 and −0.14 at 135 cm⁻¹; 5.49 and 0.83 at 264 cm⁻¹. Any other figure for such a line is the mean of the two sides', and counts as no value.", "If it's really a metal, free electrons largely hide the infrared lines.", "A separate calculation of its harmonic spectrum, by frozen waves, found no imaginary mode at its own wavevectors.", "The remaining notes are on the crystal's structure and ground state.", "The magnetic order is undecided, since the lowest states are too close to rank with confidence. DFT often gives a metal weak moments that the real one lacks, so this one's may not be real."]}, "run_times": {"this_property": ["r²SCAN relaxation in a fixed cell, 4 runs (29 atoms, 7×7×7 k-mesh, spin-polarised): from 99 s (3 steps) to 2.4 min (4 steps) on 16 vCPUs (AMD EPYC), summing to 7.7 min.", "r²SCAN finite-difference Γ-point phonons with their ground state, 3 runs (29 atoms, 7×7×7 k-mesh): from 5.5 min to 36 min (spin-polarised) on 16 vCPUs (AMD EPYC), summing to 73 min.", "Together these used 22 vCPU-hours."]}}